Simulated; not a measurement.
{"step": "ZrCp2Cl2* + Al(CH3)3* → ZrCp2Cl* + Al(CH3)3Cl*", "abbreviations": {"Cp": "cyclopentadienyl, C5H5"}, "face": "D0₂₃-ZrAl₃(110)", "about": "Part of a network of reactions for the thermal atomic layer deposition of ZrAl3 on itself. The slab was cut from the crystal at rev-vdW-DF2's lattice (a = 4.007, c = 17.296 Å), and is 8.6 Å thick, with its lowest 57% of atoms held and Al outermost. In rev-vdW-DF2 it had the lowest surface energy of 26 endings of 5 low-index faces that aren't polar, each in its smallest cell, at chemical potentials midway between those of the film's equilibria with its two neighbouring solids. In rev-vdW-DF2's tests of this slab with Cl, CO and an adatom, a finer k-mesh than the energies' moved an energy of adsorption by up to 0.03 eV (1.9%), a wider cell (where the site was the same) by 0.01 eV (0.7%), and more held layers by 0.05 eV (3.6%), where the percentages are of those energies' mean size. The film is taken to be this form of the crystal, though it may grow in another, or be amorphous.", "method": "Plane-wave PAW DFT in our DFT code. rev-vdW-DF2 made the structures and vibrations, from starts that learned potentials proposed, and r²SCAN+rVV10, optB88-vdW and RPBE are single points on those structures. optB88-vdW is close kin to rev-vdW-DF2, so their agreement shows little, and RPBE has no dispersion, so it binds large fragments too weakly. A star marks what is adsorbed. Each fragment is alone in its cell on a clean face, where a film that grows is crowded and rough. Energies are electronic, with no zero-point energy unless they say so. The slab is Al110Zr30, with its lowest 80 atoms held, in a cell of 2.45 nm² by 30 Å, with a dipole correction. Its k-mesh is 2×2 shifted for structures and 2×2 shifted for energies, which are extrapolated from a Gaussian smearing of 0.2 eV. Each energy had a search for lower electronic states. rev-vdW-DF2's also tested for a magnet, and the other methods have spin only where it found one. Wavenumbers are with the slab held still, so by the reduced mass the stretch of a bond to one of its atoms is too low, by up to about half where that atom is much the lighter. Reactants and products are each at their lowest found, and apart, from runs that aren't among those timed here. For a metal complex that any cycle doses, a whole silane, H2, O2, O3 and N2O, that is only among the forms in which it lands from the gas. Atoms count as bonded within 1.22 times the sum of their covalent radii plus 0.1 Å, and hollows of different stacking aren't told apart.", "search": "The learned potential PET-MAD began 36 scans and 80 guesses with the bonds half made, and refined the lowest. Another learned potential climbed from 32 copies of the lowest tops. DFT tried 4 of the lowest paths, and a lower one may exist. Moves between sites and conformers are taken to be faster than the step. One calculator jumped between all these structures, which is the likely cause of any warning on its trajectory's energy.", "known_errors": ["Against 15 barriers of small molecules on Ru, Rh, Ir and NiAl, derived from measurements (three are those of functionals that match molecular beams, one of them RPBE), the mean absolute error was 0.41 eV (46% of the mean size) in rev-vdW-DF2, 0.50 (55%) in r²SCAN+rVV10, 0.35 (39%) in optB88-vdW and 0.16 (18%) in RPBE. On average rev-vdW-DF2 put the 7 from the gas 0.56 eV (77%) too low, the 5 splittings on the surface 0.29 eV (31%) too low and the 3 recombinations 0.28 eV (22%) too high. In rev-vdW-DF2, 29 differences between them of over 0.2 eV (0.87 on average) were 58% off, and 86% had the right sign. So rev-vdW-DF2 missed our pass mark (0.2 eV and 25%, with differences under 50% off and 85% right in sign). RPBE met it. Trends between faces are barely tested. No measured case had a halogen, a precursor or a large ligand, or was on Mo or a silicide.", "In all 26 whole reactions that were checked against tabulated enthalpies (of metal halides, carbonyls and RuO₄), all four methods put the way from the gaseous precursor to the film too far uphill, by a mean 1.6 to 1.9 eV a molecule (47% to 57% of the mean size). Their spread doesn't show this error, and how it's shared among the steps is unknown.", "A random 162 steps were searched again on PET-MAD alone, about three times as hard and from another seed. In rev-vdW-DF2 its top was over 0.1 eV lower (about 14% of a typical barrier) in 24, and that much higher in 11. Only 10 of the lower ones were converged saddles that lead to the products, and those were at most 0.5 eV lower.", "As a test of the program alone, VASP made r²SCAN+rVV10 single points on the same structures for 1099 steps of smaller fragments without spin. Its barriers differed from our DFT code's by a mean 0.004 eV (0.6% of their mean size), and by at most 0.03."], "outcome": "On the lowest proposed path DFT couldn't converge this step's saddle, so the barrier is only an estimate, which may be too high or too low. The top is no stationary point: DFT relaxed it with its reacting coordinates held where PET-MAD's path was highest, and with springs on any other bond within the adsorbate that was about to part. Its distances from the slab were held too, as a first relaxation slid away from that point or was otherwise unsound. ", "reaction_energy_eV": {"rev-vdW-DF2": 0.16, "r²SCAN+rVV10": 0.36, "optB88-vdW": 0.05, "RPBE": 0.12, "range": "0.31 eV, 180% of their mean size (0.31 eV without RPBE)", "signs": "agree"}, "in_rev-vdW-DF2": {"apart": {"ZrCp2Cl2*": "Cl to 1 Al (×2)", "Al(CH3)3*": "Al to 2 Al and 1 Zr; C to 1 Al (×2)", "Al(CH3)3Cl*": "C to 1 Al; Cl to 1 Al", "ZrCp2Cl*": "Zr to 1 Al; Cl to 1 Al"}, "at_the_top": {"bonds_to_the_slab_Å": {"Zr1–Al(s)": [3.17], "Cl22–Al(s)": [2.3], "Cl23–Al(s)": [2.29]}, "own_bonds_Å": {"Zr1–C2": 2.52, "Zr1–C4": 2.54, "C2–C4": 1.43, "Zr1–C6": 2.53, "C4–C6": 1.41, "Zr1–C8": 2.5, "C6–C8": 1.42, "Zr1–C10": 2.51, "C2–C10": 1.42, "C8–C10": 1.42, "Zr1–C12": 2.51, "Zr1–C14": 2.53, "C12–C14": 1.43, "Zr1–C16": 2.53, "C14–C16": 1.41, "Zr1–C18": 2.51, "C16–C18": 1.43, "Zr1–C20": 2.52, "C12–C20": 1.42, "C18–C20": 1.42, "Zr1–Cl22": 2.76, "Zr1–Cl23": 2.77, "Al24–C25": 1.97, "Al24–C29": 1.97, "Al24–C33": 1.97}, "bader_charge_e": -0.77, "bader_charges_e": {"Zr1": 1.8, "C2": -0.15, "C4": -0.14, "C6": -0.14, "C8": -0.15, "C10": -0.14, "C12": -0.15, "C14": -0.14, "C16": -0.14, "C18": -0.15, "C20": -0.14, "Cl22": -0.81, "Cl23": -0.81, "Al24": 2.24, "C25": -0.72, "C29": -0.74, "C33": -0.73}, "work_function_eV": {"clean": 4.21, "with_it": 3.73}, "largest_move_of_a_slab_atom_Å": 0.16, "wavenumbers_cm-1": "19i 29 31 33 37 45 49 57 60 66 69 72 83 102 123 129 143 147 147 151 157 159 169 172 183 237 245 263 267 271 288 317 341 498 538 552 567 590 598 599 603 616 623 682 721 723 793 796 801 805 805 818 827 830 831 834 883 898 900 902 996 1000 1011 1014 1047 1051 1053 1057 1124 1124 1162 1167 1177 1244 1247 1356 1359 1362 1365 1384 1386 1389 1393 1396 1399 1420 1421 1432 1433 2903 2909 2919 2960 2976 2983 2985 2993 3001 3109 3110 3121 3121 3141 3145 3149 3151 3161 3167"}}, "notes": ["ZrCp2Cl2* is taken as it lands from the gas, with no full bond from its Zr to the slab. A form with one may be much lower, and may be the one in which it lands on another face.", "Whatever has over nine atoms other than H is in a wider cell than the rest. Each energy is taken against its own cell's clean slab."], "run_times": ["a search for a fragment's poses with the learned potential PET-MAD (163 atoms): 2,046 s on 16 vCPUs (AMD EPYC).", "a search for a step's saddles with the learned potential PET-MAD (176 atoms): 7,365 s on 16 vCPUs (AMD EPYC).", "rev-vdW-DF2 search for a saddle and its ends in our DFT code, with the learned potential PET-MAD choosing the steps (176 atoms): 5,938 s on 16 vCPUs (AMD EPYC).", "rev-vdW-DF2 relaxation of a slab in our DFT code (140 atoms): 65 s on 16 vCPUs (AMD EPYC).", "rev-vdW-DF2 single point on a slab in our DFT code, with a search for lower electronic states, 3 runs (140 to 176 atoms): 97 to 773 s each on 16 vCPUs (Intel Xeon).", "r²SCAN+rVV10 single point on a slab in our DFT code, with a search for lower electronic states, 2 runs (140 to 176 atoms): 174 to 175 s each on 16 vCPUs (AMD EPYC).", "optB88-vdW single point on a slab in our DFT code, with a search for lower electronic states, 2 runs (140 to 176 atoms): 56 to 115 s each on 16 vCPUs (AMD EPYC, Intel Xeon).", "RPBE single point on a slab in our DFT code, with a search for lower electronic states, 2 runs (140 to 176 atoms): 41 to 85 s each on 16 vCPUs (AMD EPYC, Intel Xeon).", "searches for saddles and their ends with a learned potential, and not DFT (176 atoms): 25 s on one shared H100.", "rev-vdW-DF2 relaxation of a held top in our DFT code, with the learned potential PET-MAD choosing the steps (176 atoms): 508 s on 16 vCPUs (Intel Xeon).", "rev-vdW-DF2 force constants of an adsorbate by finite differences in our DFT code, 6 runs (176 atoms): 1,241 to 5,329 s each on 16 vCPUs (AMD EPYC, Intel Xeon)."]}